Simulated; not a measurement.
{"material": "Ti₃Pd₅ on H-terminated diamond(001)", "family": "contacts to diamond", "design": {"semiconductor": "diamond", "face": "(001)", "contact": "Ti3Pd5", "termination": "H"}, "name": "Ti₃Pd₅ on H-terminated diamond(001)", "semiconductor": "diamond", "semiconductor_face": "(001)", "contact": "Ti3Pd5", "contact_structure": "relaxed from COD 1522190", "contact_space_group": "P4/mmm", "spin": "none, so any magnetic order is left out", "terminating_element": "H", "segregated_element": null, "method": "Periodic cells of alternating semiconductor and contact, each with two interfaces and its own orientation of the contact, which takes the strain. The learned potential PET-MAD chose each cell's endings and arrangement. Our DFT code then relaxed all but the semiconductor's middle in r²SCAN (PAW, 480 eV). A barrier joins r²SCAN's Fermi level to the bulk's HSE06 band edges through the electrostatic potential in that middle, with spin–orbit coupling in the valence edge. It and the interface energy are means of the cell's two interfaces. The interface energy is against the bulk semiconductor and the strained contact, whose strain energy is the learned potential's, at the chemical potentials given, which are in the middle of any range that is left free, and against the pure element for any added atoms. That with no reservoir has each cell at the potentials that favour it least, of those that the two crystals allow. A relaxation has settled once its forces are under 0.12 eV/Å and the next step promises under 0.03 eV, or once they are under 0.35 eV/Å and two steps have gained under 0.03 eV.", "check_against_measurements": {"summary": "This method failed its comparison with measurements on such contacts. Against published hole barriers of 38 contacts on bare or terminated diamond, it was 0.62 eV off (root mean square), and 0.31 eV too high on average. The difference between two contacts or terminations was 0.66 eV off, which ties with the 0.67 eV of predicting none. Compounds and interface energies are unchecked. That comparison came before terminated faces were made to keep their order, and a rerun of most of those cases was no better. The calculated gap is 5.30 eV, against a measured 5.47 (as quoted by Baumann and Nemanich, Journal of Applied Physics 83, 2072, 1998). So these values are this method's, and aren't known to be a real contact's.", "properties": {}}, "notes": ["with one cell, the barrier is that of the arrangement found, and another search could give a different one", "every interface is clean and at 0 K; the search lets the outer 3 to 4 Å of each crystal mix, which for a reactive metal can take up most or all of the contact, as that may be only 11 Å thick", "the search is short and can miss the lowest arrangement, and the barriers have no image lowering or band bending", "the k-mesh is shifted to leave out the zone's centre, so states at a band's very edge aren't sampled; a negative barrier means that the Fermi level lies in the band, and its size is rough", "VASP supplied the band edges' small steps from the k-mesh to the true extrema, and the spin–orbit shift", "each face has one terminating atom for each of its outer atoms, and the search favoured arrangements that keep that layer on it under the contact"], "caution": "Some of these results are doubtful; see the notes after them.", "electron_barrier_eV": 4.82, "hole_barrier_eV": 0.47, "hse06_band_gap_eV": 5.3, "interface_energy_J_per_m2": 1.53, "interface_energy_with_no_reservoir_J_per_m2": 1.94, "values_are": "means over the cells", "cells_without_a_result": 0, "barrier_standard_error_eV": 0.14, "barrier_standard_error_is": "from the 0.14 eV by which such a contact's cells usually scatter", "chemical_potentials_against_the_elements_eV": {"C": 0.0, "Ti": -0.86, "Pd": -0.51}, "cells": [{"contact_face": "(001)", "contact_strains_percent": [-2.8, -2.8], "area_angstrom2": 50.7, "formula": "C184H16Pd30Ti15", "electron_barrier_eV": 4.82, "hole_barrier_eV": 0.47, "interface_energy_J_per_m2": 1.53, "k_mesh": [4, 4, 1], "largest_force_eV_per_angstrom": 0.241, "relaxation_settled": true, "thickest_mixed_layer_angstrom": 0.0, "contact_atoms": 45, "contact_atoms_over_3.6_angstrom_from_the_semiconductors": 42, "structure_from_the_learned_potential": {"lattice_angstrom": [[5.035, 5.035, 0.0], [-5.035, 5.035, 0.0], [-1.464, 1.473, 37.95]], "species": ["Pd", "Pd", "Pd", "Pd", "Pd", "Ti", "Ti", "Ti", "Ti", "Ti", "Pd", "Pd", "Pd", "Pd", "Pd", "H", "H", "H", "H", "H", "H", "H", "H", "C", "C", "C", "C", "C", "C", "C", "C", "C", "C", "C", "C", "C", "C", "C", "C", "C", "C", "C", "C", "C", "C", "C", "C", "C", "C", "C", "C", "C", "C", "C", "C", "C", "C", "C", "C", "C", "C", "C", "C", "C", "C", "C", "C", "C", "C", "C", "C", "C", "C", "C", "C", "C", "C", "C", "C", "C", "C", "C", "C", "C", "C", "C", "C", "C", "C", "C", "C", "C", "C", "C", "C", "C", "C", "C", "C", "C", "C", "C", "C", "C", "C", "C", "C", "C", "C", "C", "C", "C", "C", "C", "C", "C", "C", "C", "C", "C", "C", "C", "C", "C", "C", "C", "C", "C", "C", "C", "C", "C", "C", "C", "C", "C", "C", "C", "C", "C", "C", "C", "C", "C", "C", "C", "C", "C", "C", "C", "C", "C", "C", "C", "C", "C", "C", "C", "C", "C", "C", "C", "C", "C", "C", "C", "C", "C", "C", "C", "C", "C", "C", "C", "C", "C", "C", "C", "C", "C", "C", "C", "C", "C", "C", "C", "C", "C", "C", "C", "C", "C", "C", "C", "C", "C", "C", "C", "C", "C", "C", "C", "C", "C", "C", "C", "C", "H", "H", "H", "H", "H", "H", "H", "H", "Pd", "Pd", "Pd", "Pd", "Pd", "Ti", "Ti", "Ti", "Ti", "Ti", "Pd", "Pd", "Pd", "Pd", "Pd", "Pd", "Pd", "Pd", "Pd", "Pd", "Ti", "Ti", "Ti", "Ti", "Ti", "Pd", "Pd", "Pd", "Pd", "Pd"], "cartesian_positions_angstrom": [[1.612, 5.072, -15.963], [-0.403, 9.111, -15.958], [0.607, 2.058, -15.958], [-1.404, 6.081, -15.957], [-2.413, 3.067, -15.954], [0.611, 7.087, -14.581], [3.628, 6.081, -14.578], [-3.419, 5.075, -14.575], [2.623, 3.057, -14.575], [-0.398, 4.066, -14.57], [1.615, 5.079, -13.166], [-0.386, 9.086, -13.16], [0.598, 2.045, -13.156], [-1.406, 6.093, -13.152], [-2.415, 3.067, -13.146], [-2.516, 6.283, -10.717], [-2.525, 3.789, -10.722], [0.011, 8.842, -10.73], [2.517, 6.277, -10.723], [0.001, 1.236, -10.73], [2.506, 3.787, -10.716], [0.018, 3.801, -10.722], [0.02, 6.278, -10.719], [-2.511, 5.841, -9.712], [2.516, 4.228, -9.713], [0.004, 4.233, -9.716], [-2.521, 4.227, -9.711], [2.517, 5.841, -9.716], [0.0, 9.27, -9.714], [0.001, 0.807, -9.718], [0.007, 5.843, -9.712], [3.776, 3.871, -8.911], [1.258, 3.876, -8.909], [-3.779, 3.869, -8.908], [-1.255, 3.871, -8.908], [-3.775, 6.2, -8.913], [3.779, 6.197, -8.911], [-1.256, 6.198, -8.908], [1.262, 6.198, -8.906], [1.261, 2.52, -8.098], [-1.258, 7.552, -8.097], [1.264, 7.551, -8.097], [-1.262, 2.514, -8.097], [3.776, 5.034, -7.919], [-3.775, 5.038, -7.917], [-1.256, 5.034, -7.917], [1.261, 5.036, -7.913], [-0.002, 2.515, -7.173], [0.003, 7.549, -7.171], [2.519, 2.52, -7.172], [-2.517, 2.52, -7.17], [0.001, 5.039, -7.059], [0.001, 0.001, -7.064], [2.518, 5.034, -7.059], [-2.513, 5.034, -7.063], [0.002, 6.313, -6.227], [-2.518, 6.31, -6.229], [0.002, 1.273, -6.226], [0.002, 3.758, -6.222], [2.516, 6.313, -6.229], [0.003, 8.797, -6.228], [2.519, 3.758, -6.226], [-2.52, 3.76, -6.226], [1.26, 8.799, -5.338], [1.264, 3.758, -5.335], [1.257, 6.311, -5.341], [1.26, 1.275, -5.337], [-1.255, 6.311, -5.339], [-1.257, 8.796, -5.339], [-1.264, 3.759, -5.335], [-1.261, 1.277, -5.339], [-3.777, 5.036, -4.452], [-1.257, 5.034, -4.456], [3.778, 5.037, -4.456], [1.258, 5.035, -4.456], [-1.258, 7.555, -4.44], [1.26, 2.516, -4.437], [1.258, 7.556, -4.442], [-1.261, 2.517, -4.44], [0.0, 0.0, -3.561], [0.0, 2.518, -3.561], [-2.518, 2.518, -3.561], [-2.518, 5.036, -3.561], [2.518, 2.518, -3.561], [2.518, 5.036, -3.561], [0.0, 5.036, -3.561], [0.0, 7.553, -3.561], [0.0, 1.259, -2.67], [0.0, 3.777, -2.67], [-2.518, 3.777, -2.67], [-2.518, 6.294, -2.67], [2.518, 3.777, -2.67], [2.518, 6.294, -2.67], [0.0, 6.294, -2.67], [0.0, 8.812, -2.67], [-3.777, 3.777, -1.78], [1.259, 1.259, -1.78], [-1.259, 1.259, -1.78], [-1.259, 3.777, -1.78], [-1.259, 6.294, -1.78], [3.777, 3.777, -1.78], [1.259, 3.777, -1.78], [1.259, 6.294, -1.78], [-3.777, 5.036, -0.89], [1.259, 2.518, -0.89], [-1.259, 2.518, -0.89], [-1.259, 5.036, -0.89], [-1.259, 7.553, -0.89], [3.777, 5.036, -0.89], [1.259, 5.036, -0.89], [1.259, 7.553, -0.89], [-2.518, 2.518, 0.0], [-2.518, 5.036, 0.0], [0.0, 0.0, 0.0], [0.0, 2.518, 0.0], [0.0, 5.036, 0.0], [0.0, 7.553, 0.0], [2.518, 2.518, 0.0], [2.518, 5.036, 0.0], [-2.518, 3.777, 0.89], [-2.518, 6.294, 0.89], [0.0, 1.259, 0.89], [0.0, 3.777, 0.89], [0.0, 6.294, 0.89], [0.0, 8.812, 0.89], [2.518, 3.777, 0.89], [2.518, 6.294, 0.89], [-1.259, 1.259, 1.78], [-1.259, 3.777, 1.78], [-3.777, 3.777, 1.78], [1.259, 1.259, 1.78], [1.259, 3.777, 1.78], [1.259, 6.294, 1.78], [-1.259, 6.294, 1.78], [3.777, 3.777, 1.78], [-1.259, 2.518, 2.67], [-1.259, 5.036, 2.67], [-3.777, 5.036, 2.67], [1.259, 2.518, 2.67], [1.259, 5.036, 2.67], [1.259, 7.553, 2.67], [-1.259, 7.553, 2.67], [3.777, 5.036, 2.67], [0.0, 0.0, 3.561], [0.0, 2.518, 3.561], [-2.518, 2.518, 3.561], [-2.518, 5.036, 3.561], [2.518, 2.518, 3.561], [2.518, 5.036, 3.561], [0.0, 5.036, 3.561], [0.0, 7.553, 3.561], [-2.521, 6.295, 4.441], [2.52, 6.292, 4.439], [-2.52, 3.777, 4.442], [2.517, 3.778, 4.443], [-0.002, 8.812, 4.452], [-0.003, 6.296, 4.456], [0.0, 3.776, 4.451], [-0.001, 1.26, 4.458], [3.764, 3.778, 5.339], [-1.274, 3.774, 5.335], [1.276, 6.293, 5.334], [-1.279, 6.291, 5.339], [-3.762, 6.293, 5.34], [3.759, 6.296, 5.339], [-3.766, 3.778, 5.336], [1.272, 3.774, 5.34], [-1.276, 7.552, 6.227], [3.758, 5.037, 6.231], [-1.271, 2.518, 6.233], [1.278, 5.035, 6.229], [1.27, 7.553, 6.224], [1.274, 2.516, 6.231], [-1.277, 5.031, 6.23], [-3.762, 5.036, 6.231], [0.002, 2.518, 7.067], [5.033, 5.034, 7.07], [0.0, 5.033, 7.061], [-0.002, 7.553, 7.066], [2.517, 5.036, 7.175], [-2.518, 5.035, 7.175], [-2.517, 7.549, 7.17], [2.512, 7.553, 7.167], [-0.006, 8.81, 7.923], [0.001, 3.779, 7.919], [0.002, 1.263, 7.919], [-0.003, 6.29, 7.916], [2.518, 3.773, 8.095], [-2.518, 6.294, 8.102], [2.517, 6.295, 8.101], [-2.521, 3.773, 8.1], [-1.165, 3.775, 8.909], [1.159, 6.291, 8.907], [-1.164, 1.26, 8.911], [-1.164, 6.291, 8.908], [1.164, 3.779, 8.908], [1.165, 1.256, 8.91], [-1.17, 8.809, 8.914], [1.16, 8.809, 8.912], [-0.805, 2.519, 9.714], [-0.81, 5.033, 9.719], [0.802, 5.037, 9.718], [0.799, 7.548, 9.712], [0.803, 2.52, 9.706], [4.225, 5.032, 9.723], [-0.811, 7.545, 9.717], [-4.228, 5.035, 9.714], [-1.241, 2.525, 10.722], [-1.239, 5.034, 10.728], [1.226, 5.039, 10.728], [3.778, 5.034, 10.729], [1.23, 7.537, 10.72], [-1.237, 7.545, 10.728], [-3.798, 5.032, 10.73], [1.242, 2.525, 10.717], [2.161, 2.526, 13.121], [3.172, 5.533, 13.13], [-0.875, 3.531, 13.134], [-3.859, 4.55, 13.132], [0.146, 6.552, 13.143], [1.157, 4.534, 14.545], [0.149, 1.514, 14.545], [2.165, 7.555, 14.551], [-1.864, 5.544, 14.555], [-0.857, 8.561, 14.55], [2.158, 2.526, 15.932], [3.17, 5.546, 15.936], [-0.856, 3.533, 15.938], [-3.887, 4.536, 15.937], [0.152, 6.552, 15.944], [2.167, 7.561, 17.585], [1.16, 4.537, 17.586], [0.15, 1.517, 17.584], [-0.864, 8.565, 17.585], [-1.869, 5.546, 17.581], [0.149, 6.547, 18.961], [-0.857, 3.527, 18.961], [3.17, 5.542, 18.964], [2.164, 2.518, 18.964], [-3.882, 4.533, 18.959], [2.161, 7.561, 20.343], [1.159, 4.532, 20.343], [0.149, 1.515, 20.344], [-0.856, 8.566, 20.345], [-1.868, 5.54, 20.34]]}, "structure_relaxed_in_r2scan": {"lattice_angstrom": [[5.035, 5.035, 0.0], [-5.035, 5.035, 0.0], [-1.473, 1.477, 38.007]], "species": ["Pd", "Pd", "Pd", "Pd", "Pd", "Ti", "Ti", "Ti", "Ti", "Ti", "Pd", "Pd", "Pd", "Pd", "Pd", "H", "H", "H", "H", "H", "H", "H", "H", "C", "C", "C", "C", "C", "C", "C", "C", "C", "C", "C", "C", "C", "C", "C", "C", "C", "C", "C", "C", "C", "C", "C", "C", "C", "C", "C", "C", "C", "C", "C", "C", "C", "C", "C", "C", "C", "C", "C", "C", "C", "C", "C", "C", "C", "C", "C", "C", "C", "C", "C", "C", "C", "C", "C", "C", "C", "C", "C", "C", "C", "C", "C", "C", "C", "C", "C", "C", "C", "C", "C", "C", "C", "C", "C", "C", "C", "C", "C", "C", "C", "C", "C", "C", "C", "C", "C", "C", "C", "C", "C", "C", "C", "C", "C", "C", "C", "C", "C", "C", "C", "C", "C", "C", "C", "C", "C", "C", "C", "C", "C", "C", "C", "C", "C", "C", "C", "C", "C", "C", "C", "C", "C", "C", "C", "C", "C", "C", "C", "C", "C", "C", "C", "C", "C", "C", "C", "C", "C", "C", "C", "C", "C", "C", "C", "C", "C", "C", "C", "C", "C", "C", "C", "C", "C", "C", "C", "C", "C", "C", "C", "C", "C", "C", "C", "C", "C", "C", "C", "C", "C", "C", "C", "C", "C", "C", "C", "C", "C", "C", "C", "C", "C", "C", "H", "H", "H", "H", "H", "H", "H", "H", "Pd", "Pd", "Pd", "Pd", "Pd", "Ti", "Ti", "Ti", "Ti", "Ti", "Pd", "Pd", "Pd", "Pd", "Pd", "Pd", "Pd", "Pd", "Pd", "Pd", "Ti", "Ti", "Ti", "Ti", "Ti", "Pd", "Pd", "Pd", "Pd", "Pd"], "cartesian_positions_angstrom": [[1.626, 5.076, -16.003], [-0.389, 9.105, -15.996], [0.621, 2.053, -16.0], [-1.394, 6.086, -15.999], [-2.406, 3.061, -15.997], [0.62, 7.088, -14.645], [3.64, 6.086, -14.65], [-3.408, 5.077, -14.648], [2.63, 3.062, -14.648], [-0.389, 4.068, -14.655], [1.625, 5.076, -13.191], [-0.38, 9.091, -13.187], [0.61, 2.06, -13.186], [-1.403, 6.092, -13.186], [-2.394, 3.06, -13.183], [-2.515, 6.267, -10.736], [-2.524, 3.801, -10.731], [0.004, 8.845, -10.73], [2.522, 6.268, -10.732], [0.001, 1.238, -10.735], [2.514, 3.797, -10.731], [0.0, 3.809, -10.726], [0.001, 6.274, -10.727], [-2.519, 5.844, -9.721], [2.515, 4.226, -9.721], [-0.0, 4.23, -9.713], [-2.521, 4.229, -9.716], [2.515, 5.843, -9.72], [0.001, 9.27, -9.712], [0.001, 0.815, -9.719], [-0.001, 5.846, -9.716], [3.775, 3.866, -8.913], [1.259, 3.871, -8.908], [-3.777, 3.864, -8.909], [-1.261, 3.868, -8.911], [-3.776, 6.207, -8.91], [3.774, 6.202, -8.913], [-1.261, 6.206, -8.914], [1.258, 6.205, -8.91], [1.254, 2.521, -8.102], [-1.26, 7.553, -8.103], [1.258, 7.553, -8.099], [-1.258, 2.516, -8.107], [3.778, 5.034, -7.918], [-3.777, 5.038, -7.918], [-1.258, 5.037, -7.92], [1.256, 5.039, -7.915], [-0.004, 2.515, -7.174], [-0.003, 7.552, -7.176], [2.515, 2.522, -7.177], [-2.514, 2.519, -7.177], [-0.003, 5.036, -7.067], [-0.0, 0.001, -7.069], [2.518, 5.036, -7.07], [-2.517, 5.035, -7.071], [-0.001, 6.308, -6.231], [-2.517, 6.31, -6.234], [-0.001, 1.271, -6.229], [0.002, 3.762, -6.231], [2.514, 6.309, -6.232], [-0.0, 8.798, -6.232], [2.52, 3.765, -6.23], [-2.521, 3.763, -6.232], [1.258, 8.8, -5.34], [1.261, 3.761, -5.34], [1.256, 6.307, -5.339], [1.26, 1.272, -5.342], [-1.259, 6.306, -5.342], [-1.258, 8.799, -5.339], [-1.26, 3.762, -5.342], [-1.261, 1.274, -5.342], [-3.777, 5.036, -4.454], [-1.26, 5.035, -4.454], [3.777, 5.037, -4.454], [1.26, 5.034, -4.454], [-1.258, 7.552, -4.447], [1.258, 2.516, -4.446], [1.259, 7.554, -4.448], [-1.258, 2.518, -4.446], [0.0, 0.0, -3.561], [0.0, 2.518, -3.561], [-2.518, 2.518, -3.561], [-2.518, 5.036, -3.561], [2.518, 2.518, -3.561], [2.518, 5.036, -3.561], [0.0, 5.036, -3.561], [0.0, 7.553, -3.561], [0.0, 1.259, -2.67], [0.0, 3.777, -2.67], [-2.518, 3.777, -2.67], [-2.518, 6.294, -2.67], [2.518, 3.777, -2.67], [2.518, 6.294, -2.67], [0.0, 6.294, -2.67], [0.0, 8.812, -2.67], [-3.777, 3.777, -1.78], [1.259, 1.259, -1.78], [-1.259, 1.259, -1.78], [-1.259, 3.777, -1.78], [-1.259, 6.294, -1.78], [3.777, 3.777, -1.78], [1.259, 3.777, -1.78], [1.259, 6.294, -1.78], [-3.777, 5.036, -0.89], [1.259, 2.518, -0.89], [-1.259, 2.518, -0.89], [-1.259, 5.036, -0.89], [-1.259, 7.553, -0.89], [3.777, 5.036, -0.89], [1.259, 5.036, -0.89], [1.259, 7.553, -0.89], [-2.518, 2.518, 0.0], [-2.518, 5.036, 0.0], [0.0, 0.0, 0.0], [0.0, 2.518, 0.0], [0.0, 5.036, 0.0], [0.0, 7.553, 0.0], [2.518, 2.518, 0.0], [2.518, 5.036, 0.0], [-2.518, 3.777, 0.89], [-2.518, 6.294, 0.89], [0.0, 1.259, 0.89], [0.0, 3.777, 0.89], [0.0, 6.294, 0.89], [0.0, 8.812, 0.89], [2.518, 3.777, 0.89], [2.518, 6.294, 0.89], [-1.259, 1.259, 1.78], [-1.259, 3.777, 1.78], [-3.777, 3.777, 1.78], [1.259, 1.259, 1.78], [1.259, 3.777, 1.78], [1.259, 6.294, 1.78], [-1.259, 6.294, 1.78], [3.777, 3.777, 1.78], [-1.259, 2.518, 2.67], [-1.259, 5.036, 2.67], [-3.777, 5.036, 2.67], [1.259, 2.518, 2.67], [1.259, 5.036, 2.67], [1.259, 7.553, 2.67], [-1.259, 7.553, 2.67], [3.777, 5.036, 2.67], [0.0, 0.0, 3.561], [0.0, 2.518, 3.561], [-2.518, 2.518, 3.561], [-2.518, 5.036, 3.561], [2.518, 2.518, 3.561], [2.518, 5.036, 3.561], [0.0, 5.036, 3.561], [0.0, 7.553, 3.561], [-2.517, 6.294, 4.448], [2.518, 6.293, 4.448], [-2.52, 3.777, 4.447], [2.52, 3.778, 4.446], [-0.001, 8.812, 4.455], [-0.001, 6.294, 4.455], [0.002, 3.776, 4.454], [0.0, 1.26, 4.457], [3.763, 3.776, 5.343], [-1.272, 3.776, 5.339], [1.272, 6.295, 5.341], [-1.272, 6.291, 5.343], [-3.762, 6.294, 5.342], [3.762, 6.297, 5.342], [-3.764, 3.778, 5.342], [1.275, 3.773, 5.341], [-1.273, 7.551, 6.232], [3.76, 5.037, 6.231], [-1.273, 2.52, 6.233], [1.277, 5.035, 6.232], [1.272, 7.554, 6.23], [1.273, 2.514, 6.234], [-1.273, 5.032, 6.232], [-3.764, 5.036, 6.232], [-0.0, 2.521, 7.068], [5.033, 5.038, 7.069], [0.002, 5.037, 7.066], [0.001, 7.554, 7.068], [2.519, 5.034, 7.18], [-2.518, 5.038, 7.175], [-2.517, 7.551, 7.178], [2.515, 7.556, 7.176], [0.001, 8.813, 7.919], [-0.003, 3.778, 7.917], [0.0, 1.263, 7.918], [0.001, 6.295, 7.918], [2.516, 3.775, 8.102], [-2.518, 6.294, 8.105], [2.516, 6.296, 8.1], [-2.518, 3.78, 8.102], [-1.169, 3.778, 8.913], [1.168, 6.301, 8.912], [-1.169, 1.257, 8.91], [-1.168, 6.3, 8.912], [1.168, 3.781, 8.911], [1.169, 1.256, 8.915], [-1.17, 8.809, 8.909], [1.169, 8.807, 8.913], [-0.806, 2.517, 9.714], [-0.811, 5.039, 9.716], [0.805, 5.041, 9.715], [0.81, 7.553, 9.727], [0.809, 2.519, 9.711], [4.227, 5.033, 9.715], [-0.808, 7.556, 9.721], [-4.227, 5.03, 9.717], [-1.231, 2.514, 10.729], [-1.237, 5.038, 10.728], [1.226, 5.038, 10.728], [3.798, 5.029, 10.73], [1.235, 7.551, 10.74], [-1.231, 7.558, 10.734], [-3.808, 5.036, 10.737], [1.237, 2.52, 10.725], [2.169, 2.532, 13.137], [3.166, 5.535, 13.138], [-0.865, 3.528, 13.14], [-3.862, 4.55, 13.139], [0.155, 6.553, 13.144], [1.16, 4.539, 14.609], [0.154, 1.52, 14.598], [2.167, 7.558, 14.598], [-1.859, 5.548, 14.602], [-0.857, 8.567, 14.603], [2.167, 2.522, 15.95], [3.177, 5.55, 15.95], [-0.857, 3.531, 15.95], [-3.877, 4.538, 15.948], [0.154, 6.556, 15.954], [2.166, 7.562, 17.602], [1.161, 4.539, 17.598], [0.155, 1.518, 17.601], [-0.857, 8.569, 17.6], [-1.861, 5.545, 17.6], [0.152, 6.554, 18.978], [-0.853, 3.532, 18.978], [3.174, 5.548, 18.978], [2.167, 2.525, 18.979], [-3.876, 4.539, 18.977], [2.168, 7.561, 20.357], [1.162, 4.541, 20.354], [0.153, 1.517, 20.356], [-0.855, 8.568, 20.355], [-1.863, 5.545, 20.357]]}}], "notes_on_the_results": {"notes": ["at hole barriers under 0.59 eV the Fermi level is inside r²SCAN's own valence band, whose holes may hold the barrier up", "the search could add or remove atoms at the chemical potentials given, as if from a reservoir, and the interface energy includes what that gained; had the two crystals been their only source, with pure elements left over, the same cells would give 1.94 J/m², or less if those elements reacted in turn"]}, "run_times": ["structure search with the learned potential PET-MAD (245 atoms): 1,095 s on 16 vCPUs (Intel Xeon).", "r²SCAN relaxation in our DFT code (245 atoms): 660 s on 16 vCPUs (Intel Xeon).", "r²SCAN single point in our DFT code (245 atoms): 1,632 s on 16 vCPUs (Intel Xeon)."]}